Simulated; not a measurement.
{"series": "Wet etching by water, with 2 further water molecules: Si–OSiH₃, with OH or OSiH₃ on the centre", "what_changes": "the number of OSiH₃ groups on the centre", "about": "These values are gathered from the members' own records, and the series may have further members that aren't given here. A pair of members is compared in the methods that have both. The methods disagree on it if two put it in opposite orders, each by more than any stated margin, and it's otherwise too close to tell if one is within that margin. Signs are counted likewise. A percentage is null where the mean size is within the margin. Agreement between methods doesn't show that they're right.", "quantities": [{"quantity": "the free-energy barrier at 25 °C, in kJ/mol, as the largest rise from the separate reactants, their complex or an intermediate", "methods_and_checks": ["Each cluster is a free molecule, whose name gives the bond that breaks after a dash, or as atoms 1 and 2 of its SMILES, and one step's rate isn't a film's etch rate. The functionals' values are def2-TZVPD single points by PySCF 2.15.1, in SMD water unless another continuum is named, on B3LYP-D4's structures, which a learned potential proposed, and with B3LYP-D4's vibrations. Any CCSD(T) is Psi4 1.11's DLPNO, with MP2's correction to the basis limit and ωB97M-V's solvation. The separate reactants are the cluster alone, and the etchant with its waters, each at 1 mol/L but for water, which is pure. Every method's barrier is along the path whose top is the lowest found by ωB97M-V, though it may start from a minimum beside that path, and every method's highest free energy is on that same path, which needn't be the lowest by the other methods. These calculations missed their check against measurements. ωB97M-V's barriers are 13 kJ/mol (17%) off on average for molecules in water, and order 49 of 53 clearly different pairs rightly, but its differences are about as far off as the measured ones are large. Against films' etch rates it's 27 kJ/mol (30%) off for Si, Ge and their compounds, and 44 (54%) too low for metals' oxides. It orders only 24 of 35 clear pairs of films rightly, and wrongly makes nitride faster than silica in dilute HF, and Ge slower than Si in H₂O₂."], "members": [{"member": "Si(OH)₃–OSiH₃", "note": "Associative.", "ωB97M-V": 95.1, "PBE0-D3(BJ)": 88.5, "r²SCAN-D4": 78.2, "LC-ωPBE-D3(BJ)": 93.8, "CCSD(T)": 107.0, "ωB97M-V in C-PCM": 105.2}, {"member": "Si(OSiH₃)(OH)₂–OSiH₃", "note": "Associative.", "ωB97M-V": 90.6, "PBE0-D3(BJ)": 86.5, "r²SCAN-D4": 75.2, "LC-ωPBE-D3(BJ)": 91.1, "CCSD(T)": 102.6, "ωB97M-V in C-PCM": 98.1}], "agreement": {"margin": 4.0, "all methods": {"on_each_member's_sign": {"agree": 2, "disagree": 0}, "on_each_pair's_order": {"agree": 0, "disagree": 0, "too_close_to_tell": 1}}, "PBE0-D3(BJ) against ωB97M-V": {"on_each_member's_sign": {"agree": 2, "disagree": 0}, "on_each_pair's_order": {"agree": 0, "disagree": 0, "too_close_to_tell": 1}, "mean_difference": -5.35, "mean_absolute_difference_as_percent_of_the_mean_size": 5.8, "mean_absolute_difference_in_changes_between_members_as_percent_of_their_mean_size": 55.6}, "r²SCAN-D4 against ωB97M-V": {"on_each_member's_sign": {"agree": 2, "disagree": 0}, "on_each_pair's_order": {"agree": 0, "disagree": 0, "too_close_to_tell": 1}, "mean_difference": -16.1, "mean_absolute_difference_as_percent_of_the_mean_size": 17.4, "mean_absolute_difference_in_changes_between_members_as_percent_of_their_mean_size": 33.3}, "LC-ωPBE-D3(BJ) against ωB97M-V": {"on_each_member's_sign": {"agree": 2, "disagree": 0}, "on_each_pair's_order": {"agree": 0, "disagree": 0, "too_close_to_tell": 1}, "mean_difference": -0.4, "mean_absolute_difference_as_percent_of_the_mean_size": 1.0, "mean_absolute_difference_in_changes_between_members_as_percent_of_their_mean_size": 40.0}, "CCSD(T) against ωB97M-V": {"on_each_member's_sign": {"agree": 2, "disagree": 0}, "on_each_pair's_order": {"agree": 1, "disagree": 0}, "mean_difference": 12.0, "mean_absolute_difference_as_percent_of_the_mean_size": 12.9, "mean_absolute_difference_in_changes_between_members_as_percent_of_their_mean_size": 2.2}, "ωB97M-V in C-PCM against ωB97M-V": {"on_each_member's_sign": {"agree": 2, "disagree": 0}, "on_each_pair's_order": {"agree": 1, "disagree": 0}, "mean_difference": 8.8, "mean_absolute_difference_as_percent_of_the_mean_size": 9.5, "mean_absolute_difference_in_changes_between_members_as_percent_of_their_mean_size": 57.8}}}, {"quantity": "the path's highest free energy above the separate reactants at 25 °C, in kJ/mol", "methods_and_checks": ["Each cluster is a free molecule, whose name gives the bond that breaks after a dash, or as atoms 1 and 2 of its SMILES, and one step's rate isn't a film's etch rate. The functionals' values are def2-TZVPD single points by PySCF 2.15.1, in SMD water unless another continuum is named, on B3LYP-D4's structures, which a learned potential proposed, and with B3LYP-D4's vibrations. Any CCSD(T) is Psi4 1.11's DLPNO, with MP2's correction to the basis limit and ωB97M-V's solvation. The separate reactants are the cluster alone, and the etchant with its waters, each at 1 mol/L but for water, which is pure. Every method's barrier is along the path whose top is the lowest found by ωB97M-V, though it may start from a minimum beside that path, and every method's highest free energy is on that same path, which needn't be the lowest by the other methods. These calculations missed their check against measurements. ωB97M-V's barriers are 13 kJ/mol (17%) off on average for molecules in water, and order 49 of 53 clearly different pairs rightly, but its differences are about as far off as the measured ones are large. Against films' etch rates it's 27 kJ/mol (30%) off for Si, Ge and their compounds, and 44 (54%) too low for metals' oxides. It orders only 24 of 35 clear pairs of films rightly, and wrongly makes nitride faster than silica in dilute HF, and Ge slower than Si in H₂O₂."], "members": [{"member": "Si(OH)₃–OSiH₃", "ωB97M-V": 95.1, "PBE0-D3(BJ)": 88.5, "r²SCAN-D4": 78.2, "LC-ωPBE-D3(BJ)": 93.8, "CCSD(T)": 107.0, "ωB97M-V in C-PCM": 105.2}, {"member": "Si(OSiH₃)(OH)₂–OSiH₃", "ωB97M-V": 90.6, "PBE0-D3(BJ)": 86.5, "r²SCAN-D4": 75.2, "LC-ωPBE-D3(BJ)": 91.1, "CCSD(T)": 102.6, "ωB97M-V in C-PCM": 98.1}], "agreement": {"margin": 4.0, "all methods": {"on_each_member's_sign": {"agree": 2, "disagree": 0}, "on_each_pair's_order": {"agree": 0, "disagree": 0, "too_close_to_tell": 1}}, "PBE0-D3(BJ) against ωB97M-V": {"on_each_member's_sign": {"agree": 2, "disagree": 0}, "on_each_pair's_order": {"agree": 0, "disagree": 0, "too_close_to_tell": 1}, "mean_difference": -5.35, "mean_absolute_difference_as_percent_of_the_mean_size": 5.8, "mean_absolute_difference_in_changes_between_members_as_percent_of_their_mean_size": 55.6}, "r²SCAN-D4 against ωB97M-V": {"on_each_member's_sign": {"agree": 2, "disagree": 0}, "on_each_pair's_order": {"agree": 0, "disagree": 0, "too_close_to_tell": 1}, "mean_difference": -16.1, "mean_absolute_difference_as_percent_of_the_mean_size": 17.4, "mean_absolute_difference_in_changes_between_members_as_percent_of_their_mean_size": 33.3}, "LC-ωPBE-D3(BJ) against ωB97M-V": {"on_each_member's_sign": {"agree": 2, "disagree": 0}, "on_each_pair's_order": {"agree": 0, "disagree": 0, "too_close_to_tell": 1}, "mean_difference": -0.4, "mean_absolute_difference_as_percent_of_the_mean_size": 1.0, "mean_absolute_difference_in_changes_between_members_as_percent_of_their_mean_size": 40.0}, "CCSD(T) against ωB97M-V": {"on_each_member's_sign": {"agree": 2, "disagree": 0}, "on_each_pair's_order": {"agree": 1, "disagree": 0}, "mean_difference": 12.0, "mean_absolute_difference_as_percent_of_the_mean_size": 12.9, "mean_absolute_difference_in_changes_between_members_as_percent_of_their_mean_size": 2.2}, "ωB97M-V in C-PCM against ωB97M-V": {"on_each_member's_sign": {"agree": 2, "disagree": 0}, "on_each_pair's_order": {"agree": 1, "disagree": 0}, "mean_difference": 8.8, "mean_absolute_difference_as_percent_of_the_mean_size": 9.5, "mean_absolute_difference_in_changes_between_members_as_percent_of_their_mean_size": 57.8}}}, {"quantity": "the free energy of the whole reaction with the neutral reagent, between separate molecules with no explicit water at 25 °C, in kJ/mol", "methods_and_checks": ["Each cluster is a free molecule, whose name gives the bond that breaks after a dash, or as atoms 1 and 2 of its SMILES, and one step's rate isn't a film's etch rate. The functionals' values are def2-TZVPD single points by PySCF 2.15.1, in SMD water unless another continuum is named, on B3LYP-D4's structures, which a learned potential proposed, and with B3LYP-D4's vibrations. Any CCSD(T) is Psi4 1.11's DLPNO, with MP2's correction to the basis limit and ωB97M-V's solvation. The separate reactants are the cluster alone, and the etchant with its waters, each at 1 mol/L but for water, which is pure.", "Against eight measured equilibria, ωB97M-V's net reactions are 28 kJ/mol (109%) too favourable for the four in which HF replaces a borate's OH, and 6 (47%) off on average for the rest."], "members": [{"member": "Si(OH)₃–OSiH₃", "ωB97M-V": 4.7, "PBE0-D3(BJ)": 5.0, "r²SCAN-D4": 3.9, "LC-ωPBE-D3(BJ)": 6.6, "CCSD(T)": 7.1, "ωB97M-V in C-PCM": 5.4}, {"member": "Si(OSiH₃)(OH)₂–OSiH₃", "ωB97M-V": 6.2, "PBE0-D3(BJ)": 7.0, "r²SCAN-D4": 5.2, "LC-ωPBE-D3(BJ)": 8.9, "CCSD(T)": 8.4, "ωB97M-V in C-PCM": 6.6}], "agreement": {"margin": 4.0, "all methods": {"on_each_member's_sign": {"agree": 1, "disagree": 0, "too_close_to_tell": 1}, "on_each_pair's_order": {"agree": 0, "disagree": 0, "too_close_to_tell": 1}}, "PBE0-D3(BJ) against ωB97M-V": {"on_each_member's_sign": {"agree": 2, "disagree": 0}, "on_each_pair's_order": {"agree": 0, "disagree": 0, "too_close_to_tell": 1}, "mean_difference": 0.55, "mean_absolute_difference_as_percent_of_the_mean_size": 10.1, "mean_absolute_difference_in_changes_between_members_as_percent_of_their_mean_size": null}, "r²SCAN-D4 against ωB97M-V": {"on_each_member's_sign": {"agree": 1, "disagree": 0, "too_close_to_tell": 1}, "on_each_pair's_order": {"agree": 0, "disagree": 0, "too_close_to_tell": 1}, "mean_difference": -0.9, "mean_absolute_difference_as_percent_of_the_mean_size": 16.5, "mean_absolute_difference_in_changes_between_members_as_percent_of_their_mean_size": null}, "LC-ωPBE-D3(BJ) against ωB97M-V": {"on_each_member's_sign": {"agree": 2, "disagree": 0}, "on_each_pair's_order": {"agree": 0, "disagree": 0, "too_close_to_tell": 1}, "mean_difference": 2.3, "mean_absolute_difference_as_percent_of_the_mean_size": 42.2, "mean_absolute_difference_in_changes_between_members_as_percent_of_their_mean_size": null}, "CCSD(T) against ωB97M-V": {"on_each_member's_sign": {"agree": 2, "disagree": 0}, "on_each_pair's_order": {"agree": 0, "disagree": 0, "too_close_to_tell": 1}, "mean_difference": 2.3, "mean_absolute_difference_as_percent_of_the_mean_size": 42.2, "mean_absolute_difference_in_changes_between_members_as_percent_of_their_mean_size": null}, "ωB97M-V in C-PCM against ωB97M-V": {"on_each_member's_sign": {"agree": 2, "disagree": 0}, "on_each_pair's_order": {"agree": 0, "disagree": 0, "too_close_to_tell": 1}, "mean_difference": 0.55, "mean_absolute_difference_as_percent_of_the_mean_size": 10.1, "mean_absolute_difference_in_changes_between_members_as_percent_of_their_mean_size": null}}}]}